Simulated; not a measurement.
{"subject": "A step of wet etching: the Si–O bond of Si(OH)₃–OSiH₃, attacked in water by F⁻, with 2 further water molecules", "context": "The cluster is a free molecule that stands for one site of SiO₂, with no lattice to hold it. The etchant is met in ammonium fluoride and buffered HF. Clusters and etchants are crossed systematically, so this needn't be a workable etch, and one step's rate isn't a film's etch rate.", "cluster_smiles": "O[Si:1](O)(O)[O:2][SiH3]", "etchant_smiles": "[F-:3]", "numbered_atoms": "1 is the centre, 2 leaves it, and 3 or an atom like it attacks. Protons on N, O, S and halogens are free to move, so the names are of the starting forms.", "total_charge": -1, "method": {"search": "A learned potential (OrbMol-v2), with a correction for the solvent that we fitted to DFT, searched at random for the complexes, intermediates and saddles, with protons passing directly or by way of the other molecules. It kept only paths on which the named etchant breaks the named bond, though a water may bind the centre too, and which leave the cluster's other bonds whole. So an attack by another of the molecules, on another bond or on a capping group may be faster. Most of that search ran on a quicker network that we taught to copy the potential, which then refined the lowest. All structures are closed shells, so no path by way of radicals, or of the solid's own electrons and holes, was searched.", "structures_and_vibrations": "B3LYP-D4 in PySCF, in a C-PCM continuum of water with SMD's radii (but at least 2 Å for metals), then converged the lowest candidates, followed each saddle downhill to both its ends by relaxations in short steps, and gave the vibrations, by differences of its forces. Its basis is def2-SVP on H to F, and def2-TZVP on heavier atoms without the main groups' f functions, with diffuse functions on N, chalcogens and halogens. Every structure, vibration and energy here is from DFT or beyond. ", "energies": "Final energies are single points by PySCF, in the def2-TZVPD basis with density fitting, in SMD's continuum of water at 25 °C, with SMD18's radii for Br and I and at least 2 Å for each metal. Elements past Kr have def2's scalar-relativistic core potentials, and there is no other relativity, no spin–orbit coupling and no counterpoise correction. The second continuum is C-PCM, with 1.2 times the van der Waals radii (1.32 Å for H, and at least 2.4 Å for metals) and no surface tensions. The values in a vacuum are on the same structures. There most ions with two or more negative charges don't bind their last electrons, which only the basis holds in. CCSD(T) is a composite estimate of its basis limit in a vacuum, with ωB97M-V's solvation energy added: Hartree–Fock in quadruple zeta, MP2's correlation extrapolated from triple and quadruple zeta (both by PySCF), and Psi4's DLPNO-CCSD(T) less its local MP2 in triple zeta, with its normal cut-offs, but for a tight one on pairs and looser ones on triples. The bases are jun-cc-pV(n+d)Z for H, B to F and Al to Cl, cc-pwCVnZ for the d block, and aug-cc-pwCVnZ less its highest diffuse shell for the heavier p block, with core potentials from Cu on. The d block's outer cores and the heavier p block's d shells are correlated, and other cores are frozen. On 14 small reactions of ours, the local approximation was 0.014 eV (0.6% of their mean size) from canonical CCSD(T) on average, and at most 0.04 eV (3%), and bound every complex a little too weakly.", "charges_and_bond_orders": "Charges, Wiberg's bond orders (both in intrinsic atomic orbitals) and frontier levels are ωB97M-V's in SMD. Atoms are numbered by their lines in that point's own structure, and angles are in degrees.", "free_energies": "A free energy adds to each method's energy the zero-point and thermal terms of a rigid rotor and harmonic oscillator, with Grimme's free-rotor entropy for soft modes, at 1 mol/L. Each state is the lowest arrangement that was found for it, with no symmetry number or entropy of conformers, so values are for one bond. Changes of conformer and of hydrogen bonds, the moves of protons away from an intermediate's centre or within the reactants' and products' complexes, and a metal's uptake of water are all taken to be fast.", "barriers_and_rates": "The barrier is the largest rise in free energy along the path, from the separate reactants, their complex, or any intermediate that is reached before that rise's top. B3LYP-D4, with estimated thermal terms, judges which minima off the path are so reached. But where such a minimum seemed deep enough to raise the barrier, and its way in lay within about 30 kJ/mol of that top, ωB97M-V at 25 °C settles it for all methods. Every method's barrier is along the path that is lowest by ωB97M-V, which needn't be its own lowest. Rates are Eyring's, with no tunnelling or recrossing. The continuum is that of pure water at 25 °C at every temperature, which is a rough stand-in for a hot or concentrated bath, and its own entropy is counted in the energy. Bringing molecules together costs a gas's entropy here, so a barrier from the separate reactants probably grows too fast with temperature, by roughly 15 kJ/mol in 100 K, and these rates give no reliable activation energy."}, "known_errors": "These calculations missed their check against measurements, in every method. On 31 measured rates of molecules in water, ωB97M-V's barriers are 13 kJ/mol (17%) off on average, which is over a hundredfold in rate. It orders 49 of 53 clearly different pairs of molecules' rates rightly, but its differences are about as far off as the measured ones are large. Against 19 etch rates of Si, Ge and their compounds, each taken as one site's barrier, it's 27 kJ/mol (30%) off, and orders only 16 of 21 clear pairs rightly, so it doesn't predict selectivities. Its 22 activation energies are 30 kJ/mol (51%) too low on average. No molecule tested an oxidation, fluoride's attack on Si, or any bond of Si or Ge but Si–O, and nothing tested HfO₂, ZrO₂, a low-k film or any III–V compound but AlN. For Si–O bonds, ωB97M-V's barriers are 13 kJ/mol (19%) too high on average for four methylsiloxanes with H₃O⁺ and OH⁻, but 30 (30%) too low against six etch rates of silica. In our own tests, three new searches in place of the one, with an earlier and less thorough way of following them up, moved 102 barriers by 4 kJ/mol (6%) on average, 13 of them by over 10, and by at most 26. Converging and vibrating the structures again in a triple-zeta basis on every atom moved 21 smaller cases' barriers by 1.2 kJ/mol (1.4%) on average, and by at most 4. The forces leave out the grid's response. Adding it, on a finer grid, moved 34 structures' free energies by 0.3 kJ/mol on average (0.4% of a typical barrier), and by at most 3.", "separate_reactants": {"about": "The zero of every level is the cluster alone at 1 mol/L, and the etchant together with its waters at 1 mol/L, each in the continuum.", "cluster": {"centre": "Si2", "centre's_charge": 1.97, "centre's_neighbours": [{"atoms": "Si2–O5", "group": "O(Si), which leaves", "length_ang": 1.618, "bond_order": 0.72, "charge": -1.03, "hydrogen_bonds_accepted": 0}, {"atoms": "Si2–O1", "group": "OH", "length_ang": 1.633, "bond_order": 0.75, "charge": -0.91, "hydrogen_bonds_accepted": 0, "angle_from_the_leaving_atom": 112}, {"atoms": "Si2–O3", "group": "OH", "length_ang": 1.638, "bond_order": 0.75, "charge": -0.92, "hydrogen_bonds_accepted": 0, "angle_from_the_leaving_atom": 105}, {"atoms": "Si2–O4", "group": "OH", "length_ang": 1.633, "bond_order": 0.75, "charge": -0.91, "hydrogen_bonds_accepted": 0, "angle_from_the_leaving_atom": 112}], "highest_filled_eV": -11.136, "lowest_empty_eV": 0.59}, "etchant_with_its_waters": {"molecules": "F⁻ + 2 H₂O", "highest_filled_eV": -10.877, "imaginary_modes_counted_as_real_per_cm": ["32i"]}}, "mechanism": "associative: the centre takes a new group, and the bond breaks afterwards", "lowest_path_found": [{"point": "the reactants' complex", "molecules": "Si₂H₆O₄ + F⁻ + 2 H₂O", "free_energy_at_25_C_kJ_per_mol": {"ωB97M-V": -3.4, "PBE0-D3(BJ)": -7.2, "r²SCAN-D4": -13.1, "LC-ωPBE-D3(BJ)": 1.7, "CCSD(T)": -1.4, "ωB97M-V in C-PCM": -9.0}, "energy_without_thermal_terms_by_ωB97M-V_kJ_per_mol": -70.1, "centre": "Si2", "centre's_charge": 1.93, "centre's_neighbours": [{"atoms": "Si2–O5", "group": "O(Si), which leaves", "length_ang": 1.625, "bond_order": 0.72, "charge": -1.02, "hydrogen_bonds_accepted": 0}, {"atoms": "Si2–O1", "group": "OH", "length_ang": 1.64, "bond_order": 0.74, "charge": -0.95, "hydrogen_bonds_accepted": 0, "angle_from_the_leaving_atom": 107}, {"atoms": "Si2–O3", "group": "OH", "length_ang": 1.634, "bond_order": 0.77, "charge": -0.96, "hydrogen_bonds_accepted": 0, "angle_from_the_leaving_atom": 109}, {"atoms": "Si2–O4", "group": "OH", "length_ang": 1.637, "bond_order": 0.75, "charge": -0.95, "hydrogen_bonds_accepted": 0, "angle_from_the_leaving_atom": 107}], "imaginary_modes_counted_as_real_per_cm": ["5i"]}, {"point": "saddle 1", "what": "Between the two ends of its descents, Si2–F7 forms.", "unstable_mode_per_cm": "145i", "that_mode_mostly_changes": ["Si2–F7"], "free_energy_at_25_C_kJ_per_mol": {"ωB97M-V": 20.5, "PBE0-D3(BJ)": 28.2, "r²SCAN-D4": 17.0, "LC-ωPBE-D3(BJ)": 31.7, "CCSD(T)": 23.5, "ωB97M-V in C-PCM": 19.7}, "energy_without_thermal_terms_by_ωB97M-V_kJ_per_mol": -47.9, "centre": "Si2", "centre's_charge": 1.89, "centre's_neighbours": [{"atoms": "Si2–O5", "group": "O(Si), which leaves", "length_ang": 1.685, "bond_order": 0.61, "charge": -1.04, "hydrogen_bonds_accepted": 0}, {"atoms": "Si2–O1", "group": "OH", "length_ang": 1.657, "bond_order": 0.72, "charge": -0.92, "hydrogen_bonds_accepted": 0, "angle_from_the_leaving_atom": 97}, {"atoms": "Si2–O3", "group": "OH", "length_ang": 1.656, "bond_order": 0.73, "charge": -0.93, "hydrogen_bonds_accepted": 0, "angle_from_the_leaving_atom": 97}, {"atoms": "Si2–O4", "group": "OH", "length_ang": 1.663, "bond_order": 0.71, "charge": -0.93, "hydrogen_bonds_accepted": 0, "angle_from_the_leaving_atom": 96}, {"atoms": "Si2–F7", "group": "F", "length_ang": 2.118, "bond_order": 0.26, "charge": -0.65, "hydrogen_bonds_accepted": 2, "angle_from_the_leaving_atom": 177}]}, {"point": "intermediate 1", "what": "an adduct", "molecules": "Si₂H₆O₄F⁻ + 2 H₂O", "free_energy_at_25_C_kJ_per_mol": {"ωB97M-V": 7.0, "PBE0-D3(BJ)": 14.4, "r²SCAN-D4": 5.3, "LC-ωPBE-D3(BJ)": 16.4, "CCSD(T)": 7.1, "ωB97M-V in C-PCM": 5.1}, "energy_without_thermal_terms_by_ωB97M-V_kJ_per_mol": -67.3, "centre": "Si2", "centre's_charge": 1.9, "centre's_neighbours": [{"atoms": "Si2–O5", "group": "O(Si), which leaves", "length_ang": 1.745, "bond_order": 0.53, "charge": -1.02, "hydrogen_bonds_accepted": 1}, {"atoms": "Si2–O1", "group": "OH", "length_ang": 1.68, "bond_order": 0.69, "charge": -0.93, "hydrogen_bonds_accepted": 0, "angle_from_the_leaving_atom": 90}, {"atoms": "Si2–O3", "group": "OH", "length_ang": 1.692, "bond_order": 0.66, "charge": -0.89, "hydrogen_bonds_accepted": 1, "angle_from_the_leaving_atom": 91}, {"atoms": "Si2–O4", "group": "OH", "length_ang": 1.683, "bond_order": 0.69, "charge": -0.92, "hydrogen_bonds_accepted": 0, "angle_from_the_leaving_atom": 91}, {"atoms": "Si2–F7", "group": "F", "length_ang": 1.766, "bond_order": 0.46, "charge": -0.67, "hydrogen_bonds_accepted": 0, "angle_from_the_leaving_atom": 179}]}, {"point": "saddle 2", "what": "Between the two ends of its descents, Si2–O5 breaks.", "unstable_mode_per_cm": "111i", "that_mode_mostly_changes": ["Si2–O5"], "free_energy_at_25_C_kJ_per_mol": {"ωB97M-V": 41.1, "PBE0-D3(BJ)": 44.1, "r²SCAN-D4": 32.8, "LC-ωPBE-D3(BJ)": 51.3, "CCSD(T)": 41.6, "ωB97M-V in C-PCM": 40.3}, "energy_without_thermal_terms_by_ωB97M-V_kJ_per_mol": -25.6, "centre": "Si2", "centre's_charge": 1.94, "centre's_neighbours": [{"atoms": "Si2–O5", "group": "O(Si), which leaves", "length_ang": 2.362, "bond_order": 0.2, "charge": -1.04, "hydrogen_bonds_accepted": 2}, {"atoms": "Si2–O1", "group": "OH", "length_ang": 1.648, "bond_order": 0.74, "charge": -0.91, "hydrogen_bonds_accepted": 0, "angle_from_the_leaving_atom": 81}, {"atoms": "Si2–O3", "group": "OH", "length_ang": 1.647, "bond_order": 0.73, "charge": -0.91, "hydrogen_bonds_accepted": 0, "angle_from_the_leaving_atom": 84}, {"atoms": "Si2–O4", "group": "OH", "length_ang": 1.634, "bond_order": 0.76, "charge": -0.93, "hydrogen_bonds_accepted": 0, "angle_from_the_leaving_atom": 85}, {"atoms": "Si2–F7", "group": "F", "length_ang": 1.644, "bond_order": 0.56, "charge": -0.63, "hydrogen_bonds_accepted": 0, "angle_from_the_leaving_atom": 177}]}, {"point": "the products' complex", "molecules": "SiH₃O₃F + SiH₃O⁻ + 2 H₂O", "free_energy_at_25_C_kJ_per_mol": {"ωB97M-V": 15.7, "PBE0-D3(BJ)": 7.2, "r²SCAN-D4": -1.3, "LC-ωPBE-D3(BJ)": 23.7, "CCSD(T)": 13.5, "ωB97M-V in C-PCM": 8.3}, "energy_without_thermal_terms_by_ωB97M-V_kJ_per_mol": -49.4, "centre": "Si2", "centre's_charge": 1.99, "centre's_neighbours": [{"atoms": "Si2–O5", "group": "O(Si), which leaves", "length_ang": 3.442, "bond_order": 0, "charge": -1.03, "hydrogen_bonds_accepted": 3}, {"atoms": "Si2–O1", "group": "OH", "length_ang": 1.629, "bond_order": 0.76, "charge": -0.95, "hydrogen_bonds_accepted": 0}, {"atoms": "Si2–O3", "group": "OH", "length_ang": 1.619, "bond_order": 0.79, "charge": -0.97, "hydrogen_bonds_accepted": 0}, {"atoms": "Si2–O4", "group": "OH", "length_ang": 1.63, "bond_order": 0.76, "charge": -0.95, "hydrogen_bonds_accepted": 0}, {"atoms": "Si2–F7", "group": "F", "length_ang": 1.61, "bond_order": 0.62, "charge": -0.59, "hydrogen_bonds_accepted": 0}], "imaginary_modes_counted_as_real_per_cm": ["14i"]}], "barrier": {"at_25_C_kJ_per_mol": {"ωB97M-V": 44.5, "PBE0-D3(BJ)": 51.3, "r²SCAN-D4": 45.9, "LC-ωPBE-D3(BJ)": 51.3, "CCSD(T)": 42.9, "ωB97M-V in C-PCM": 49.3}, "range_over_the_methods_kJ_per_mol": 8.4, "that_range_as_percent_of_ωB97M-V's_barrier": 19, "by_ωB97M-V_it_runs": "from the reactants' complex to saddle 2", "its_parts_by_ωB97M-V_kJ_per_mol": {"energy_in_a_vacuum": 40.7, "the_continuum": 3.8, "zero_point_energy": -2.8, "thermal_enthalpy": 0.2, "minus_T_times_entropy": 2.6}, "the_same_rise_by_the_structures'_B3LYP-D4_kJ_per_mol": 66.8}, "rates": [{"celsius": 25, "barrier_by_ωB97M-V_kJ_per_mol": 44.5, "log10_of_the_rate_per_second_with_1_mol_per_L_of_etchant": {"ωB97M-V": 5.0, "PBE0-D3(BJ)": 3.8, "r²SCAN-D4": 4.8, "LC-ωPBE-D3(BJ)": 3.8, "CCSD(T)": 5.3, "ωB97M-V in C-PCM": 4.2}, "log10_of_the_dilute_rate_constant_from_the_separate_reactants_by_ωB97M-V_L_per_mol_s": 5.6}, {"celsius": 80, "barrier_by_ωB97M-V_kJ_per_mol": 51.6, "log10_of_the_rate_per_second_with_1_mol_per_L_of_etchant": {"ωB97M-V": 5.2, "PBE0-D3(BJ)": 4.8, "r²SCAN-D4": 6.0, "LC-ωPBE-D3(BJ)": 3.7, "CCSD(T)": 5.2, "ωB97M-V in C-PCM": 5.4}}], "net_reaction": {"about": "That bond's reaction with the neutral reagent, between separate molecules in the continuum with no explicit water, each at 1 mol/L but for water, which is pure. Against eight measured equilibria, ωB97M-V's net reactions are 28 kJ/mol (109%) too favourable for the four in which HF replaces a borate's OH, and 6 (47%) off on average for the rest. Against the NBS tables (Wagman et al., J. Phys. Chem. Ref. Data 11, Suppl. 2, 1982), ωB97M-V in SMD hydrates a lone HF 14 kJ/mol (43%) too weakly, and a water 4 kJ/mol (16%) too strongly, which by itself makes the side with HF too high.", "smiles": "F + O[Si](O)(O)O[SiH3] >> O[SiH3] + O[Si](O)(O)F", "free_energy_at_25_C_kJ_per_mol": {"ωB97M-V": -29.5, "PBE0-D3(BJ)": -27.8, "r²SCAN-D4": -32.4, "LC-ωPBE-D3(BJ)": -26.5, "CCSD(T)": -28.0, "ωB97M-V in C-PCM": -26.4}, "energy_without_thermal_terms_by_ωB97M-V_kJ_per_mol": -22.8}, "starts_in_the_search": 10066, "series": ["Si–OSiH₃, with OH or F on the centre, in which what changes is the number of F groups on the centre", "Si–OSiH₃, with OH or OSiH₃ on the centre, in which what changes is the number of OSiH₃ groups on the centre", "Si(OH)₂–OSiH₃, with OH or O⁻ on the centre, in which what changes is the number of O⁻ groups on the centre", "Si(OH)₃ bound to another Si through O, in which what changes is the group that leaves", "Si–OSiH₃, with OH or CH₃ on the centre, in which what changes is the number of CH₃ groups on the centre", "Si–OSiH₃, with OH or H on the centre, in which what changes is the number of H groups on the centre", "Si–OSiH₃, with OH or NH₂ on the centre, in which what changes is the number of NH₂ groups on the centre", "Si(OH)₃ bound to SiH₃ through a bridge, in which what changes is the bridge", "Si(OH)₃–OSiH₃ with each etchant"], "structures_ang": {"the separate cluster": ["O -1.291 1.929 0.038", "Si -0.788 0.436 0.470", "O 0.247 0.451 1.739", "O -2.203 -0.311 0.795", "O 0.019 -0.307 -0.720", "Si 1.414 -0.958 -1.309", "H -0.630 2.605 -0.171", "H -0.037 0.858 2.571", "H -2.192 -1.245 1.052", "H 2.207 0.100 -1.977", "H 2.203 -1.549 -0.201", "H 1.050 -2.008 -2.287"], "the reactants' complex": ["O -1.308 -0.400 -0.582", "Si 0.326 -0.452 -0.455", "O 0.792 -0.704 1.091", "O 1.029 0.893 -1.069", "O 0.834 -1.698 -1.367", "Si 0.403 -3.084 -2.140", "F 0.023 1.280 2.516", "O -2.324 1.121 1.425", "O 1.016 2.897 0.756", "H -1.776 0.159 0.095", "H 0.535 0.027 1.732", "H 1.076 1.680 -0.462", "H 1.610 -3.625 -2.806", "H -0.115 -4.075 -1.165", "H -0.642 -2.801 -3.153", "H -1.460 1.252 1.909", "H -2.592 2.006 1.135", "H 1.904 3.176 1.027", "H 0.668 2.345 1.514"], "saddle 1": ["O -1.095 -0.429 -0.618", "Si 0.054 0.691 -0.206", "O 0.491 0.823 1.386", "O 1.108 1.241 -1.369", "O -0.961 2.035 -0.238", "Si -2.554 2.332 -0.420", "F 1.390 -0.953 -0.239", "O 2.418 -1.241 2.139", "O 0.052 -3.067 -0.969", "H -0.819 -1.360 -0.721", "H 1.137 0.179 1.730", "H 1.826 0.608 -1.520", "H -2.775 3.789 -0.243", "H -3.038 1.947 -1.772", "H -3.372 1.608 0.589", "H 3.316 -0.878 2.170", "H 2.185 -1.272 1.178", "H 0.726 -2.407 -0.670", "H -0.089 -3.646 -0.205"], "intermediate 1": ["O -1.120 -0.605 1.651", "Si -0.450 0.769 0.954", "O -1.018 1.297 -0.550", "O 0.740 1.664 1.738", "O 0.763 -0.219 0.180", "Si 2.283 0.118 -0.319", "F -1.688 1.756 1.737", "O -0.157 -2.574 -0.842", "O -1.411 -0.635 -2.518", "H -1.906 -0.406 2.179", "H -1.774 1.897 -0.474", "H 0.385 2.385 2.276", "H 3.261 0.098 0.800", "H 2.682 -0.931 -1.293", "H 2.373 1.440 -0.993", "H 0.166 -1.761 -0.379", "H -0.798 -2.966 -0.232", "H -1.285 0.086 -1.860", "H -1.044 -1.417 -2.056"], "saddle 2": ["O 1.382 -1.881 -0.304", "Si 1.439 -0.431 -1.085", "O 2.268 0.823 -0.413", "O 0.262 -0.077 -2.163", "O -0.186 0.107 0.542", "Si -0.024 0.397 2.128", "F 2.607 -0.868 -2.155", "O -1.688 1.547 -1.052", "O -2.129 -1.716 -0.046", "H 0.693 -1.924 0.375", "H 1.787 1.342 0.246", "H -2.044 -1.869 -0.998", "H -1.282 0.926 2.731", "H 0.353 -0.826 2.898", "H 1.045 1.412 2.391", "H -1.182 1.119 -0.301", "H -1.385 2.467 -1.075", "H -1.429 -1.042 0.158", "H -0.486 0.495 -1.876"], "the products' complex": ["O 1.007 -1.793 -1.806", "Si 1.612 -0.282 -1.731", "O 1.895 0.205 -0.213", "O 0.740 0.793 -2.593", "O -0.333 0.330 1.041", "Si -0.555 0.809 2.569", "F 3.031 -0.357 -2.488", "O -0.887 -2.056 0.076", "O -1.312 1.592 -1.056", "H 0.299 -2.003 -1.133", "H 1.054 0.286 0.370", "H -2.150 1.172 -1.298", "H -1.422 2.023 2.664", "H -1.209 -0.245 3.404", "H 0.732 1.151 3.249", "H -0.726 -1.173 0.533", "H -0.689 -2.730 0.742", "H -1.020 1.132 -0.209", "H -0.066 1.146 -2.122"]}, "run_times": ["search by a learned potential (OrbMol-v2) plus a model of solvation, 2 runs (12 to 19 atoms): 74 to 1,023 s each on 16 vCPUs (AMD EPYC, Intel Xeon).", "convergence of saddles, with the descents to their ends, by B3LYP-D4 in C-PCM water, in PySCF, 2 runs (19 atoms): 331 to 495 s each on 8 vCPUs (AMD EPYC).", "relaxation of the lowest candidates by B3LYP-D4 in C-PCM water, in PySCF, 3 runs (19 atoms): 196 to 239 s each on 8 vCPUs (AMD EPYC).", "vibrations by B3LYP-D4 in C-PCM water, in PySCF, 5 runs (19 atoms): 218 to 321 s each on 16 vCPUs (AMD EPYC, Intel Xeon).", "relaxation of the lowest candidates by B3LYP-D4 in C-PCM water, in PySCF, 5 runs (2 to 12 atoms): 12 to 195 s each on 4 vCPUs (AMD EPYC, Intel Xeon).", "vibrations by B3LYP-D4 in C-PCM water, in PySCF, 5 runs (2 to 12 atoms): 7 to 177 s each on 4 vCPUs (AMD EPYC).", "search by a learned potential (OrbMol-v2) plus a model of solvation, 4 runs (2 to 8 atoms): 11 to 398 s each on 4 vCPUs (AMD EPYC).", "def2-TZVPD single points in PySCF, in four functionals in SMD water, and in ωB97M-V also in C-PCM and a vacuum, 10 runs (2 to 19 atoms): 11 to 495 s each on 4 vCPUs (AMD EPYC, Intel Xeon)."]}